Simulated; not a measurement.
{"formula": "CrRe2O8", "space_group": "C2/m", "property": "effective masses", "method": {"name": "r²SCAN+U+rVV10 without spin–orbit coupling or phonons, as the bare bands' conductivity masses, averaged over each edge's carriers at 300 K", "program": "The DFT code and BoltzTraP2 26.3.1"}, "notes": ["The layers lie in the ab plane.", "By the lengths of its bonds it only just counts as layered, so the mass within its layers needn't be that of separate sheets.", "A carrier's mass is the harmonic mean over directions.", "The distance to the next band is the least at one k-point, among the states within 0.1 eV of the edge.", "The moments are held in their order, which a real crystal may have lost at 300 K. Another order, even of nearly the same energy, can halve or double a heavy mass.", "Values are capped at 50 mₑ. A heavier mass is only rough, and the interpolation's noise can make it far too light.", "These masses can depend strongly on the U, and with the same U two codes differed by a quarter in one of our tests. Real carriers in such a crystal may hop as small polarons, which are left out.", "The remaining notes are on the crystal's structure and ground state.", "In our tests on oxides, the gap in r²SCAN with a U missed measured ones by 0.5 eV on average, and was about as often too wide as too narrow.", "r²SCAN+U+rVV10 can choose the wrong magnetic order, or give one to a crystal that really has none.", "With a U, an order of the d orbitals can distort a crystal far more than it really does."], "caution": "Some of these results are doubtful; see the notes after them.", "structure": {"cell": {"a": 9.564, "b": 5.822, "c": 5.292, "beta": 92.17}, "sites": [["Cr", "2a", 0, 0, 0], ["Re", "4i", 0.3411, 0, 0.3117], ["O", "4i", 0.1598, 0, 0.2956], ["O", "4i", 0.3842, 0, 0.6313], ["O", "8j", 0.1091, 0.2435, 0.8316]], "relaxed_in": "r²SCAN+U+rVV10 (U = 1 eV on Cr)", "starting_structure": "a calculated one, made by putting other elements into a structure from the Materials Project or the Crystallography Open Database and relaxing it with the learned potential PET-OMat"}, "values": {"electron_mass_mₑ": 1.0, "electron_masses_by_direction_mₑ": {"at 4° from the normal to the bc plane": 0.59, "along b": 1.2, "at 4° from c": 3.2}, "electron_mass_within_layers_mₑ": 0.79, "electron_density_of_states_mass_mₑ": 1.2, "effective_density_of_conduction_states_at_300_K_per_cm3": 3.3e+19, "distance_to_the_next_conduction_band_of_its_spin_eV": 0.34, "hole_mass_mₑ": 7.5, "hole_masses_by_direction_mₑ": {"along b": 5.0, "along a": 5.2, "along c": "over 50"}, "hole_mass_within_layers_mₑ": 5.1, "hole_density_of_states_mass_mₑ": 9.8, "effective_density_of_valence_states_at_300_K_per_cm3": 7.7e+20, "distance_to_the_next_valence_band_of_its_spin_eV": 1.59}, "ground_state": {"method": "r²SCAN+U+rVV10", "program": "dft", "energy_above_hull_meV_per_atom": 70, "magnetic_order": "antiferromagnetic"}, "notes_on_the_results": {"notes": ["Holes: 5.01 mₑ along b, 5.18 along a and 110 along c, with a harmonic mean of 7.46. Within the layers the mass runs from 5.01 mₑ along b to 5.18 along a, with a harmonic mean of 5.09. Their density-of-states mass, with all bands and valleys, is 9.84 mₑ. At the edge's own wavevector, the next band of its spin lies 1.72 eV lower. Among the states within 0.1 eV of the edge, that vertical distance falls to about 1.59 eV.", "The gap of these bands, 0.42 eV, is well under HSE06's, 1.07, but HSE06 can overstate the gaps of such compounds, so either may be the nearer.", "The real crystal may be a metal, without these band edges.", "The magnetic cell is twice as large as the crystal's primitive cell. That folds the bands, so the next band can be the same one, brought from another wavevector.", "The remaining notes are on the crystal's structure and ground state.", "The crystal's relaxation began in space group P-3m1 with 11 atoms in the primitive cell, and didn't keep that symmetry."], "on_the_method": {"known_error": "We have no test on magnets or on bands as narrow as its holes', whose masses depend strongly on the functional and the U, and whose real carriers often hop as small polarons."}}, "run_times": {"this_property": ["r²SCAN+U+rVV10 single point with band energies, 6 runs (22 atoms, 144 k-points, spin-polarised): from 10 s (bands at 1 k-point) to 84 s (bands at 320 k-points) on 16 vCPUs (AMD EPYC), summing to 4.8 min.", "BoltzTraP2, band interpolation and Boltzmann transport (22 atoms, 6 bands, 566 irreducible k-points): 5 s on 4 vCPUs (Intel Xeon).", "Together these used 77 vCPU-minutes."]}}